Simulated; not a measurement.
{"step": "CH3N(CH2)CH2CH(CH3)O* → CH3N(CH)CH2CH(CH3)O* + H*", "face": "Ni(111)", "about": "Part of a network of reactions for the thermal atomic layer deposition of Ni on itself. The slab was cut from the crystal at rev-vdW-DF2's lattice (a = 3.497 Å), and is 6.1 Å thick, with its lowest 50% of atoms held. It's a magnet in rev-vdW-DF2, with up to 0.7 μB on an atom, and the learned potentials that proposed its structures take no spin. In rev-vdW-DF2's tests of this slab with Cl, CO and an adatom, a finer k-mesh than the energies' moved an energy of adsorption by up to 0.01 eV (0.8%), a wider cell (where the site was the same) by 0.007 eV (0.4%), and more held layers by 0.01 eV (0.6%), where the percentages are of those energies' mean size. r²SCAN+rVV10 makes the clean slab a stronger magnet than rev-vdW-DF2 does (0.81 μB an atom against 0.65), and can stand apart on it: counted from CH₄ and H₂, it puts a C atom 0.48 eV higher, against at most 0.13 on the pure metals without spin.", "method": "Plane-wave PAW DFT in our DFT code. rev-vdW-DF2 made the structures and vibrations, from starts that learned potentials proposed, and r²SCAN+rVV10, optB88-vdW and RPBE are single points on those structures. optB88-vdW is close kin to rev-vdW-DF2, so their agreement shows little, and RPBE has no dispersion, so it binds large fragments too weakly. A star marks what is adsorbed. Each fragment is alone in its cell on a clean face, where a film that grows is crowded and rough. Energies are electronic, with no zero-point energy unless they say so. The slab is Ni64, with its lowest 32 atoms held, in a cell of 0.85 nm² by 22.5 Å, with a dipole correction. Its k-mesh is 2×2 shifted for structures and 3×3 shifted for energies, which are extrapolated from a Gaussian smearing of 0.2 eV. Each energy had a search for lower electronic states. rev-vdW-DF2's also tested for a magnet, and the other methods have spin only where it found one. Wavenumbers are with the slab held still, so by the reduced mass the stretch of a bond to one of its atoms is too low, by up to about half where that atom is much the lighter. Reactants and products are each at their lowest found, and apart, from runs that aren't among those timed here. Atoms count as bonded within 1.22 times the sum of their covalent radii plus 0.1 Å, and hollows of different stacking aren't told apart.", "search": "The learned potential PET-MAD began 18 scans and 40 guesses with the bonds half made, and refined the lowest, which it also tried at 24 other places. Another learned potential climbed from 32 copies of the lowest tops. DFT tried 3 of the lowest paths, and a lower one may exist. Moves between sites and conformers are taken to be faster than the step. One calculator jumped between all these structures, which is the likely cause of any warning on its trajectory's energy.", "known_errors": ["Against 15 barriers of small molecules on Ru, Rh, Ir and NiAl, derived from measurements (three are those of functionals that match molecular beams, one of them RPBE), the mean absolute error was 0.41 eV (46% of the mean size) in rev-vdW-DF2, 0.50 (55%) in r²SCAN+rVV10, 0.35 (39%) in optB88-vdW and 0.16 (18%) in RPBE. On average rev-vdW-DF2 put the 7 from the gas 0.56 eV (77%) too low, the 5 splittings on the surface 0.29 eV (31%) too low and the 3 recombinations 0.28 eV (22%) too high. In rev-vdW-DF2, 29 differences between them of over 0.2 eV (0.87 on average) were 58% off, and 86% had the right sign. So rev-vdW-DF2 missed our pass mark (0.2 eV and 25%, with differences under 50% off and 85% right in sign). RPBE met it. Trends between faces are barely tested. No measured case had a halogen, a precursor or a large ligand, or was on Mo or a silicide.", "A random 162 steps were searched again on PET-MAD alone, about three times as hard and from another seed. In rev-vdW-DF2 its top was over 0.1 eV lower (about 14% of a typical barrier) in 24, and that much higher in 11. Only 10 of the lower ones were converged saddles that lead to the products, and those were at most 0.5 eV lower.", "As a test of the program alone, VASP made r²SCAN+rVV10 single points on the same structures for 1099 steps of smaller fragments without spin. Its barriers differed from our DFT code's by a mean 0.004 eV (0.6% of their mean size), and by at most 0.03."], "outcome": "The top is a saddle that was converged on DFT's forces, with a negative curvature along its mode. DFT relaxations from its two sides gave the structures before and after it. Those could stop at 0.05 eV/Å, so either may be a shelf and no true minimum.", "top_above_the_reactants_eV": {"rev-vdW-DF2": 0.62, "r²SCAN+rVV10": 0.6, "optB88-vdW": 0.73, "RPBE": 0.72, "range": "0.13 eV, 19% of their mean size (0.13 eV without RPBE)"}, "reaction_energy_eV": {"rev-vdW-DF2": -0.1, "r²SCAN+rVV10": -0.01, "optB88-vdW": 0.03, "RPBE": -0.17, "range": "0.20 eV, of values near zero (0.13 eV without RPBE)", "signs": "too near zero to tell"}, "rates": {"about": "By transition-state theory, at kT/h over the highest in free energy of the top and the two sides, with no tunnelling, diffusion or count of equivalent paths. Where two fragments meet, a constant is per site, and is to be multiplied by both coverages. The adsorbate's atoms vibrate harmonically on a rigid slab, with imaginary modes and those under 50 cm⁻¹ raised to that, which understates the entropy of what is loosely bound.", "°C": [200, 300, 400], "forward": {"rev-vdW-DF2_zero_point_change_to_the_top_eV": -0.17, "rev-vdW-DF2_prefactor_over_the_top_at_300_°C_per_s": "7.4e+12", "log10_rate_constant_per_s": {"rev-vdW-DF2": [8.0, 8.9, 9.6], "r²SCAN+rVV10": [8.2, 9.1, 9.7], "optB88-vdW": [6.9, 8.0, 8.8], "RPBE": [6.9, 8.0, 8.8], "range": [1.3, 1.1, 0.9], "range_without_RPBE": [1.3, 1.1, 0.9]}}, "backward": {"rev-vdW-DF2_zero_point_change_to_the_top_eV": 0.0, "rev-vdW-DF2_prefactor_over_the_top_at_300_°C_per_s": "2.7e+12", "log10_rate_constant_per_s": {"rev-vdW-DF2": [4.7, 6.1, 7.1], "r²SCAN+rVV10": [5.9, 7.1, 7.9], "optB88-vdW": [5.0, 6.3, 7.3], "RPBE": [2.9, 4.6, 5.8], "range": [3.0, 2.5, 2.1], "range_without_RPBE": [1.2, 1.0, 0.8]}}}, "in_rev-vdW-DF2": {"apart": {"CH3N(CH2)CH2CH(CH3)O*": "C to 1 Ni; N to 1 Ni; O to 3 Ni", "CH3N(CH)CH2CH(CH3)O*": "C to 3 Ni; H to 1 Ni; O to 3 Ni", "H*": "H to 3 Ni"}, "along_the_path": {"before": {"eV_against_the_top_on_the_structures_mesh": -0.59, "parting_C1–H2_Å": 1.11, "bonded": "C to 2 Ni; N to 1 Ni; O to 3 Ni"}, "top": {"eV_against_the_top_on_the_structures_mesh": 0.0, "parting_C1–H2_Å": 1.68, "bonded": "C to 2 Ni; H to 1 Ni; N to 1 Ni; O to 3 Ni"}, "after": {"eV_against_the_top_on_the_structures_mesh": -0.64, "parting_C1–H2_Å": 2.84, "bonded": "C to 3 Ni; H to 3 Ni; N to 1 Ni; O to 3 Ni"}}, "at_the_top": {"bonds_to_the_slab_Å": {"C1–Ni(s)": [1.92, 1.94], "H2–Ni(s)": [1.5], "N4–Ni(s)": [2.05], "O18–Ni(s)": [1.94, 1.96, 2.01]}, "own_bonds_Å": {"C1–N4": 1.48, "N4–C5": 1.48, "N4–C9": 1.49, "C9–C12": 1.53, "C12–C14": 1.52, "C12–O18": 1.44}, "bader_charge_e": -0.8, "bader_charges_e": {"C1": -0.02, "N4": -0.93, "C5": 0.29, "C9": 0.28, "C12": 0.48, "C14": 0.02, "O18": -1.05}, "work_function_eV": {"clean": 5.33, "with_it": 3.69}, "d_band_centre_of_the_bonded_atoms_when_clean_eV": -1.46, "moment_of_the_cell_μB": {"clean": 41.45, "with_it": 40.61}, "largest_move_of_a_slab_atom_Å": 0.12, "wavenumbers_cm-1": "900i 70 113 131 177 202 222 236 244 260 296 342 374 415 469 488 520 554 585 795 827 843 884 895 944 1013 1042 1094 1100 1111 1151 1210 1255 1277 1297 1342 1357 1384 1401 1420 1425 1430 1440 1833 2863 2884 2894 2912 2937 2965 2972 3008 3019 3020", "structure_Å": "C1 0.00 0.00 1.55; H2 1.46 -0.83 1.48; H3 0.43 0.64 2.35; N4 -1.11 -0.83 2.08; C5 -2.02 -0.04 2.94; H6 -1.50 0.26 3.87; H7 -2.35 0.85 2.40; H8 -2.90 -0.65 3.19; C9 -0.66 -2.05 2.81; H10 -0.51 -1.79 3.87; H11 0.31 -2.36 2.39; C12 -1.59 -3.25 2.70; H13 -2.63 -2.99 2.99; C14 -1.08 -4.41 3.54; H15 -1.73 -5.29 3.39; H16 -0.06 -4.68 3.23; H17 -1.08 -4.15 4.61; O18 -1.64 -3.66 1.32; Ni(s) 0.88 -0.89 0.09; Ni(s) -0.41 1.22 0.10; Ni(s) -1.67 -0.91 0.11; Ni(s) -1.62 -5.24 0.08; Ni(s) -2.93 -3.02 0.02; Ni(s) -0.34 -3.08 -0.02"}}, "run_times": ["a search for a fragment's poses with the learned potential PET-MAD (82 atoms): 726 s on 16 vCPUs (AMD EPYC).", "a search for a step's saddles with the learned potential PET-MAD (82 atoms): 877 s on 16 vCPUs (AMD EPYC).", "rev-vdW-DF2 search for a saddle and its ends in our DFT code, with the learned potential PET-MAD choosing the steps (82 atoms): 2,570 s on 16 vCPUs (AMD EPYC).", "rev-vdW-DF2 relaxation of a slab in our DFT code (64 atoms): 78 s on 16 vCPUs (AMD EPYC).", "rev-vdW-DF2 single point on a slab in our DFT code, with a search for lower electronic states, 3 runs (64 to 82 atoms): 145 to 288 s each on 16 vCPUs (AMD EPYC, Intel Xeon).", "r²SCAN+rVV10 single point on a slab in our DFT code, with a search for lower electronic states, 2 runs (64 to 82 atoms): 366 to 550 s each on 16 vCPUs (AMD EPYC, Intel Xeon).", "optB88-vdW single point on a slab in our DFT code, with a search for lower electronic states, 2 runs (64 to 82 atoms): 158 to 169 s each on 16 vCPUs (AMD EPYC).", "RPBE single point on a slab in our DFT code, with a search for lower electronic states, 2 runs (64 to 82 atoms): 199 to 316 s each on 16 vCPUs (Intel Xeon).", "searches for saddles and their ends with a learned potential, and not DFT (82 atoms): 18 s on one shared H100.", "rev-vdW-DF2 force constants of an adsorbate by finite differences in our DFT code, 3 runs (82 atoms): 750 to 1,540 s each on 16 vCPUs (AMD EPYC, Intel Xeon)."]}